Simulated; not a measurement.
{"film": "amorphous In–Ga–Zn oxide (In:Ga:Zn = 1:4:1)", "defect": "one added H", "method": "Plane-wave PAW DFT in VASP 6.6.1, with the potentials In_d, Ga_d_GW, Zn, O and H, at 450 eV, in a periodic amorphous cell of about 72 metal atoms, made self-consistent at the one k-point (¼, ¼, ¼). Each run begins with a rough one in PBEsol, which in a charged cell gives a BRMIX warning, as it starts from neutral atoms. Every run is a single point at a structure that r²SCAN relaxed in our DFT code, in a cell that a learned potential had quenched. A defect's structure is a minimum from a search about one site. It needn't be the lowest there, nor its charge the stable one. The cell has one defect for about 100 O, and a uniform background cancels any charge. Its O are matched to the perfect film's by the least movement, which also names any vacant site, and a distance from the defect is from the nearest of that site and its H. r²SCAN and LAK are meta-GGAs, and HSE06 is a screened hybrid. A quadrupole coupling, as NMR sees it, is C_Q = eQV_zz/h, where V_zz is the largest principal value in size of the electric field gradient at the nucleus, with the atoms at rest and no spin. η is that tensor's asymmetry, from 0 to 1, and near 1 the sign of C_Q means little. Q is 2.85783 for ²H, −25.58 for ¹⁷O, 772 for ¹¹⁵In, 107 for ⁷¹Ga and 122 for ⁶⁷Zn, in mb (Pyykkö, Mol. Phys. 116, 1328, 2018), the last good to 8%. The cores are frozen, so their polarisation is left out. The atoms described are any H, any hydroxyl's O, the nearest metal to any H on metal and, where electrons are trapped, the nearby metal or pair of metals whose spheres gain most s electrons in r²SCAN. Beside an H, those must also match the metals that hold the electrons in our DFT code. If that leaves no O or no metal, the most changed one is added, which is that within 4 Å whose 1s level the defect moves most, up or down. In, Ga and Zn count as bonded to O within 2.65, 2.35 and 2.5 Å, and to H within 2.45, 2.2 and 2.25, and H to O within 1.3.", "film's_making": "The film is modelled by 8 cubic, periodic and stoichiometric cells of 174 atoms, with no surface and no hydrogen of their own. A learned potential cooled each from a melt, at 10 K/ps from 1,900 to 700 K, at no pressure. r²SCAN relaxed the cells to zero pressure, though a cube keeps a shear stress of about 1 GPa, and aged them: it put a vacancy (neutral, and +2) or a proton at each O, or a hydride beside each metal atom, relaxed, undid that and relaxed again, and kept any form that was over 0.04 eV lower with no O–O or metal–metal bond. A wider search can still find lower ones. A sputtered or ALD film isn't made so, and its structure may differ.", "known_errors": "Against PySCF's r²SCAN with all electrons in 11 small molecules, the gradients at In, Ga and Zn were on average 10 to 12% too small with the usual potentials, and 2 to 4% with semicore ones, which free the next s and p shells. With either they were about 4% too small at O, and 3% too large at H. In four cells of amorphous InGaZnO₄, semicore potentials raised In's by 10%, Ga's by 9% and Zn's by 4%. No value here is corrected for that. In five defects' cells with the usual potentials, a cutoff of 600 eV or four k-points moved an element's in r²SCAN by under 1% on average. No larger cell was tried, and no second code has repeated a film.", "lab_check": "Against seven measured couplings of Zn, Ga and O in crystalline oxides and hydroxides, r²SCAN's median miss was 20%, which misses our bar of 15%, LAK's 20% and HSE06's 18%. r²SCAN's were 20 to 26% too small at three Ga, 43% at the one Zn, and up to 17% too large at three O. With semicore potentials, which we tried afterwards, its median miss was 18%. We found none at In or H, or in a film.", "series": "Quadrupole couplings: added H atoms in amorphous In–Ga–Zn oxide (In:Ga:Zn = 1:4:1)", "cell": {"name": "cell 1, site 95", "atoms_with_no_defect": "In12 Ga48 Zn12 O102", "side_Å": 12.91, "film's_density_g/cm³": 5.53}, "charge": "+1", "hydrogen_is": "a hydroxyl", "atoms_within_4_Å_of_the_defect_or_described_below,_by_their_numbers_in_this_cell,_xyz_in_Å": "H 174: 0.00 0.00 0.00; O 123: 0.21 -0.82 0.51; O 167: -0.23 1.42 -0.76; Ga 12: 1.94 -0.54 1.34; O 120: 1.77 1.38 1.12; Ga 14: -1.57 2.00 0.42; In 9: -1.32 -2.24 0.35; Ga 27: 1.37 2.37 -0.43; Ga 44: -0.54 1.04 -2.61; O 73: -2.79 0.62 0.46; O 95: 0.82 -0.15 -2.85; Ga 18: 2.37 -0.13 -1.79; O 119: -0.83 2.07 2.06; O 88: 2.88 -0.96 -0.24; O 155: -1.29 -2.47 -1.80; O 150: 2.49 1.76 -1.77; Zn 64: -3.35 0.33 -1.38; O 147: 1.75 -1.96 2.52; O 89: -2.16 0.30 -2.92; O 130: -1.35 -2.39 2.45; Ga 23: 0.93 2.27 2.76", "about_this_form": ["The film doesn't go back once this defect is undone, so its changes include a lasting rearrangement."], "nuclei": [{"nucleus": "²H of atom 174", "is": "a hydroxyl's H", "neighbours_(and_how_many_O_each_metal_has)": "nearest O at 0.987 and 1.62 Å; its O has Ga at 1.94 Å (5 O), In at 2.09 Å (5 O)", "C_Q_MHz": {"r²SCAN": 0.216, "LAK": 0.214, "HSE06": 0.217}, "η": {"r²SCAN": 0.12, "LAK": 0.12, "HSE06": 0.12}}, {"nucleus": "¹⁷O of atom 123", "is": "a hydroxyl's O", "neighbours_(and_how_many_O_each_metal_has)": "Ga at 1.94 Å (5 O), In at 2.09 Å (5 O); H at 0.987 Å", "from_the_defect_Å": 0.99, "in_the_perfect_film": "Ga at 1.96 Å (5 O), Ga at 1.96 Å (5 O), In at 2.22 Å (5 O)", "moved_from_there_Å": 1.07, "in_the_perfect_film_in_r²SCAN": {"C_Q_MHz": 4.22, "η": 0.51}, "C_Q_MHz": {"r²SCAN": 6.66, "LAK": 6.39, "HSE06": 6.89}, "η": {"r²SCAN": 0.29, "LAK": 0.41, "HSE06": 0.26}}, {"nucleus": "⁷¹Ga of atom 18", "is": "the most changed metal within 4 Å", "neighbours": "O at 1.79, 1.83, 1.88 and 1.90 Å; nearest metal Ga at 2.91 Å", "from_the_defect_Å": 2.97, "in_the_perfect_film": "O at 1.84, 1.94, 1.96, 1.98 and 2.04 Å; nearest metal Ga at 2.88 Å", "moved_from_there_Å": 0.58, "in_the_perfect_film_in_r²SCAN": {"C_Q_MHz": 24.0, "η": 0.48}, "C_Q_MHz": {"r²SCAN": 21.8, "LAK": 21.7, "HSE06": 22.6}, "η": {"r²SCAN": 0.28, "LAK": 0.29, "HSE06": 0.29}}], "other_atoms_within_4_Å": {"columns": "the atom (and its neighbours), its distance from the defect in Å, C_Q in MHz in the perfect film in r²SCAN, the same here in r²SCAN, LAK and HSE06, and η here in r²SCAN", "rows": ["O 167 (Ga3) 1.62 5.24 4.22 4.02 4.35 0.22", "Ga 12 (5 O) 2.42 14.4 16.1 16.2 16.6 0.37", "O 120 (Ga4) 2.50 4.34 -3.42 -3.32 -3.49 0.99", "Ga 14 (4 O) 2.58 11.5 15.3 15.3 16.1 0.51", "In 9 (5 O) 2.62 -243 227 225 241 0.38", "Ga 27 (4 O) 2.77 8.3 -15.8 -15.9 -16.6 0.60", "Ga 44 (4 O) 2.86 22.6 25.4 25.4 26.4 0.08", "O 73 (Ga2Zn) 2.90 4.43 4.63 4.37 4.75 0.47", "O 95 (Ga3) 2.97 4.82 4.76 4.52 4.90 0.43", "O 119 (Ga2Zn) 3.03 4.78 4.38 4.09 4.53 0.93", "O 88 (Ga3, was InGa3) 3.04 2.24 6.06 5.67 6.28 0.65", "O 155 (InGaZn) 3.32 5.19 5.29 4.94 5.44 0.53", "O 150 (Ga3) 3.53 6.45 6.58 6.28 6.72 0.29", "Zn 64 (4 O) 3.64 26.3 21.5 21.9 21.8 0.53", "O 147 (InGa2) 3.64 7.09 6.87 6.48 7.06 0.22", "O 89 (InGaZn) 3.64 4.00 3.83 3.63 3.90 0.64", "O 130 (In2Ga) 3.68 5.40 4.95 4.62 5.17 0.58", "Ga 23 (5 O) 3.69 -18.7 -20.8 -21.0 -21.7 0.71"]}, "run_times": ["r²SCAN ground state, with core levels and field gradients, in VASP, 2 runs (174 to 175 atoms): 453 to 701 s each on 16 vCPUs (AMD EPYC, Intel Xeon).", "LAK ground state, with core levels and field gradients, in VASP (175 atoms): 515 s on 16 vCPUs (AMD EPYC).", "HSE06 ground state, with core levels and field gradients, in VASP (175 atoms): 3,439 s on 16 vCPUs (AMD EPYC)."]}